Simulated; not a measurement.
{"formula": "C8H8Cl2N4Zn", "space_group": "Ccce", "property": "orbital make-up of the electronic states", "method": {"name": "r²SCAN+rVV10, with Löwdin's projections of the states", "program": "our DFT code", "known_error": "In our tests on 61 crystals, our DFT code and VASP agreed within 0.05 eV on a centre and 1 point on a share nine times in ten, but another choice of orbitals often changes a share by 10 to 60% of itself, and typically moves a centre by 0.1 eV, or by 0.3 for an early metal's d and 0.7 for a metal's p."}, "notes": ["Our DFT code projects the states on free atoms' orbitals, made orthogonal by Löwdin's method, and our own script averages over energy, so counts and shares are approximate.", "A shell's centre is the mean energy of the middle 80% of its filled states, over all its element's atoms, and its marks are the means around their 10% and 90% points. Its count includes its share of the bonds, so a formally empty shell has one too.", "In our tests against measurement (in arXiv:1505.05245 and arXiv:2007.11150), r²SCAN put the d states of Zn and Cd 1.6 to 3.2 eV too high.", "Energies are from the valence-band top, and states are counted down to −12 eV, or −17 for Zn 3d. A shell may have gaps between its marks, so its centre is a mean and needn't be a level. Weight in a distant band can pull a mark far out, and the centre too.", "The shares of the highest filled and the lowest empty state are means over any states that are degenerate with them. Those within 0.3 eV can differ, since a flatter band nearby can outweigh that state.", "The rest of the states lies in shells that aren't named, such as most elements' outer s, or in no orbital, as between the atoms. Most metals' empty p shells aren't projected on, so their neighbours' counts and shares take in part of that weight.", "The remaining notes are on the crystal's structure and ground state.", "The gap in r²SCAN+rVV10 is typically 20 to 30% too narrow, by our tests."], "caution": "Some of these results are doubtful; see the notes after them.", "structure": {"origin_choice": 2, "cell": {"a": 10.051, "b": 10.456, "c": 10.112}, "sites": [["Zn", "4a", 0, 0.25, 0.25], ["C", "16i", 0.1456, 0.171, 0.5069], ["C", "16i", 0.2423, 0.1724, 0.6047], ["N", "16i", 0.1536, 0.2487, 0.4026], ["H", "16i", 0.0616, 0.1065, 0.5127], ["H", "16i", 0.2354, 0.1096, 0.6895], ["Cl", "8f", 0, 0.0182, 0.25]], "relaxed_in": "r²SCAN+rVV10", "starting_structure": "a measured one from the Crystallography Open Database"}, "values": {"filled_shells": {"Zn 3d": {"electrons_per_atom": 10.0, "centre_eV": -4.49, "lower_mark_eV": -5.2, "upper_mark_eV": -3.0}, "C 2p": {"electrons_per_atom": 2.8, "centre_eV": -5.65, "lower_mark_eV": -10.6, "upper_mark_eV": -1.6}, "N 2p": {"electrons_per_atom": 3.6, "centre_eV": -5.0, "lower_mark_eV": -10.4, "upper_mark_eV": -1.4}, "H 1s": {"electrons_per_atom": 0.7, "centre_eV": -6.22, "lower_mark_eV": -10.5, "upper_mark_eV": -3.6}, "Cl 3p": {"electrons_per_atom": 5.7, "centre_eV": -0.74, "lower_mark_eV": -2.1, "upper_mark_eV": -0.3}}, "shares_within_0.3_eV_of_the_valence_band_top_percent": {"Cl 3p": 58, "N 2p": 17, "Zn 3d": 10, "C 2p": 7, "H 1s": 2, "the rest": 6}, "shares_within_0.3_eV_of_the_conduction_band_bottom_percent": {"N 2p": 54, "C 2p": 42, "the rest": 4}, "shares_of_the_highest_filled_state_percent": {"Cl 3p": 58, "N 2p": 15, "Zn 3d": 10, "C 2p": 9, "H 1s": 1, "the rest": 7}, "shares_of_the_lowest_empty_state_percent": {"N 2p": 54, "C 2p": 41, "Cl 3p": 1, "the rest": 4}}, "ground_state": {"method": "r²SCAN+rVV10", "program": "our DFT code", "energy_above_hull_meV_per_atom": 248, "magnetic_order": "none"}, "notes_on_the_results": {"notes": ["What a shell has below the lowest energy that is counted, as in the 2s bands of N, O and F, is left out, so its count can be short. That limit may run through a band here, so the marks and centres of C 2p, N 2p and H 1s may depend on it."]}, "run_times": {"this_property": ["Our DFT code, r²SCAN+rVV10 single point with density of states (46 atoms, 48 k-points, 384-point k-mesh for the density of states): 51 s on 16 vCPUs (AMD EPYC)."]}}